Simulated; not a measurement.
{"formula": "CaNp2Cl8", "space_group": "C2/m", "property": "one free layer's structure and bands, and the energy to peel it off the crystal", "method": {"name": "r²SCAN+rVV10, with HSE06 for the gap that is marked so", "program": "dft", "known_error": "Layers with moments or a Hubbard U are all but untested against measurement, and in our tests of r²SCAN+rVV10 on others its exfoliation energies lay within the wide scatter of measurements for three crystals and 35% under the one measurement for a fourth, the gaps of 11 monolayers were on average a fifth narrower than tunnelling spectra give on a substrate (which itself narrows them), and the ionisation energies of three dichalcogenides were within 0.15 eV of the usual values on a substrate, so that with the narrow gaps their affinities came out 0.4 to 0.6 eV too large, while wide-gap BN's ionisation energy was 1.5 eV too small. Those tests were all without HSE06."}, "notes": ["The gap is called direct or indirect in the zone of the layer's magnetic cell.", "Here k is in the reciprocal vectors of the layer's cell.", "The f electrons may fill other orbitals in each run in HSE06 or with spin–orbit coupling, which isn't checked, so those gaps are less sure.", "The layer's other figures leave out spin–orbit coupling.", "The free layer keeps the order of spins that it has within the crystal, and no other was tried.", "The shortest contact between the crystal's layers is Cl–Cl.", "The layer was relaxed with about 14 Å of vacuum between its images, keeping its symmetry, and wasn't tested for distortions or unstable vibrations. Its cell is converged to about 0.3% by its stress, with any steps made between relaxations in fixed cells.", "The space group and the ground state are the bulk crystal's, as are the sizes of the errors in the later notes, though their warnings about the method hold for the layer too.", "The remaining notes are on the crystal's structure and ground state.", "A partly filled 5f shell has several states in r²SCAN, and a calculation can end in one that is up to 0.1 eV per atom above the lowest, with another gap and another ranking of the magnetic orders.", "The ground state's moments on neptunium are the spins alone, without the orbital moments that spin–orbit coupling brings. The real moments on neptunium, and their order, may be quite different, or they may vanish.", "r²SCAN puts the filled 5f levels of neptunium too high and the empty ones too low, so the real gap may be much wider than r²SCAN's, as it was by 1.5 to 2 eV in our tests of three dioxides.", "With spin–orbit coupling a gap in r²SCAN+rVV10 is usually too narrow, so it needn't be nearer the real one than the gap without.", "r²SCAN+rVV10 can choose the wrong magnetic order, or give one to a crystal that really has none."], "caution": "Some of these results are doubtful; see the notes after them.", "values": {"exfoliation_energy_meV_per_Å2": 12.3, "exfoliation_energy_meV_per_atom": 55, "exfoliation_energy_from_a_better_stacking_meV_per_Å2": 12.5, "layer_band_gap_eV": 1.86, "layer_gap_is_direct": null, "layer_least_direct_gap_eV": 1.91, "layer_least_direct_gap_at": "a point near k = (0.1, 0.17)", "layer_band_gap_hse06_eV": 3.58, "layer_band_gap_with_spin_orbit_eV": 1.7, "layer_ionisation_energy_eV": 5.8, "layer_electron_affinity_eV": 3.93, "layer_magnetic_order": "antiferromagnetic", "layer_thickness_between_outermost_nuclei_Å": 4.02, "layer_strain_when_freed_percent": {"least": -1.1, "greatest": -0.2}, "layer_spacing_in_the_crystal_Å": 5.85, "shortest_contact_between_layers_Å": 3.56}, "structure": {"free_layer": {"layer_group_in_its_standard_setting": "c2/m11", "cell": {"a": 4.006, "b": 24.417, "gamma": 90.0}, "columns": ["element", "x", "y", "height_Å", "moment_within_its_sphere_μB"], "atoms": [["Ca", 0.0, 0.0, 0.0, 0.0], ["Ca", 0.5, 0.5, 0.0, 0.0], ["Np", 0.0, 0.6616, -0.144, 3.68], ["Np", 0.5, 0.1616, -0.144, -3.68], ["Np", 0.0, 0.3384, 0.144, 3.68], ["Np", 0.5, 0.8384, 0.144, -3.68], ["Cl", 0.0, 0.1632, -2.009, 0.01], ["Cl", 0.5, 0.6632, -2.009, -0.01], ["Cl", 0.0, 0.5505, -1.345, -0.01], ["Cl", 0.5, 0.0505, -1.345, 0.01], ["Cl", 0.0, 0.9019, -1.309, 0.01], ["Cl", 0.5, 0.4019, -1.309, -0.01], ["Cl", 0.0, 0.7725, -1.224, 0.0], ["Cl", 0.5, 0.2725, -1.224, 0.0], ["Cl", 0.0, 0.2275, 1.224, 0.0], ["Cl", 0.5, 0.7275, 1.224, 0.0], ["Cl", 0.0, 0.0981, 1.309, 0.01], ["Cl", 0.5, 0.5981, 1.309, -0.01], ["Cl", 0.0, 0.4495, 1.345, -0.01], ["Cl", 0.5, 0.9495, 1.345, 0.01], ["Cl", 0.0, 0.8368, 2.009, 0.01], ["Cl", 0.5, 0.3368, 2.009, -0.01]], "relaxed_in": "r²SCAN+rVV10"}, "bulk_crystal": {"cell": {"a": 20.014, "b": 4.049, "c": 7.155, "beta": 90.69}, "sites": [["Ca", "2a", 0, 0, 0], ["Np", "4i", 0.34, 0, 0.6698], ["Cl", "4i", 0.1079, 0, 0.5437], ["Cl", "4i", 0.1378, 0, 0.0436], ["Cl", "4i", 0.2646, 0, 0.3159], ["Cl", "4i", 0.4831, 0, 0.7531]], "relaxed_in": "r²SCAN+rVV10", "starting_structure": "a calculated one from the Alexandria database"}}, "ground_state": {"method": "r²SCAN+rVV10", "program": "dft", "energy_above_hull_meV_per_atom": 51, "magnetic_order": "antiferromagnetic"}, "notes_on_the_results": {"notes": ["By an estimate from runs of rigid layers, the crystal would gain 0.2 meV/Å² by sliding its layers to another stacking.", "The layer's gap comes out indirect, with its valence top at a point near k = (0.1, 0.17) and its conduction bottom at S, but by under 0.1 eV, too little for the method to settle.", "In HSE06, by the DFT code, at the same positions and without spin–orbit coupling, the layer's gap is 3.58 eV. The crystal's gap in HSE06 is 3.49 eV.", "In the DFT code's r²SCAN+rVV10, the layer's gap is 1.70 eV with spin–orbit coupling and 1.86 eV without. The run with the coupling was started with the spins along the layer's normal.", "The cell given is the layer's magnetic one, with 2 times the area of its chemical cell.", "The layer keeps about the crystal's gap, which suggests that its f electrons fill the same orbitals. If they don't, the exfoliation energy may be far off."]}, "run_times": {"this_property": ["r²SCAN+rVV10 single point, 9 runs (22 atoms, spin-polarised): from 46 s (30 k-points) to 7.5 min (6 k-points, cell with vacuum) on 16 vCPUs, summing to 21 min.", "r²SCAN+rVV10 relaxation in a fixed cell, 4 runs (22 atoms, 6 k-points, spin-polarised, cell with vacuum): from 4.7 min (3 steps) to 6.6 min (5 steps) on 16 vCPUs (Intel Xeon), summing to 22 min.", "r²SCAN+rVV10 single point with band energies, 5 runs (22 atoms, 6 k-points, spin-polarised): from 2.8 min (bands at 25 k-points, cell with vacuum) to 6.3 min (bands at 13 k-points) on 16 vCPUs (Intel Xeon), summing to 22 min.", "HSE06 single point with band energies, 3 runs (22 atoms, spin-polarised): from 7.1 min (15 k-points, bands at 4 k-points) to 51 min (4 k-points, bands at 2 k-points, cell with vacuum) on 32 vCPUs, summing to 74 min.", "HSE06 single point with band energies (22 atoms, 15 k-points, bands at 4 k-points, spin-polarised): 14 min on 16 vCPUs (Intel Xeon).", "PBEsol+U single point, 4 runs (22 atoms, spin-polarised): from 57 s (6 k-points) to 11 min (4 k-points, cell with vacuum) on 4 vCPUs (Intel Xeon), summing to 15 min.", "PBEsol+U search for the lowest filling of the orbitals, 2 runs (22 atoms, spin-polarised, light settings): 6.5 min (6 k-points) and 7.0 min (4 k-points, cell with vacuum) on 4 vCPUs (Intel Xeon).", "r²SCAN+rVV10+SOC single point with band energies, 2 runs (22 atoms, 6 k-points): 44 min (bands at 13 k-points) and 4.4 h (with a search for the band edges over many further k-points) on 16 vCPUs (Intel Xeon).", "Together these used 146 vCPU-hours."]}}